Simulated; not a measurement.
{"formula": "Li2SrGeS4", "space_group": "I-42m", "property": "relaxed structure and formation energy", "method": {"name": "r²SCAN", "program": "dft", "known_error": "On compounds other than oxides and halides in our tests, it missed measured formation enthalpies by 0.06 eV per atom and volumes by 1.6% on average. Its competing phases and elements may have used any of our builds. Put on one zero, their energies agreed within 0.13 meV per atom in nine of ten, but about one magnetic run in fifty ended in another state."}, "notes": ["A learned potential took the relaxation's first steps, and DFT finished it. No distortion of lower symmetry was looked for, except any that an order of spins or orbitals brings, so the crystal may be unstable against one.", "The hull is built from a list of measured and predicted phases of these elements, in the same method. Most of those were relaxed by a learned potential and then loosely by DFT, which in a few left the potential's cell as it was.", "Our list of phases has no other structure of this formula, so none was compared.", "The gap in r²SCAN is typically 20 to 30% too narrow, by our tests."], "values": {"formation_energy_eV_per_atom": -1.436, "energy_above_hull_meV_per_atom": 0, "cohesive_energy_eV_per_atom": 4.02, "band_gap_eV": 2.56, "gap_is_direct": true, "least_direct_gap_eV": 2.56, "density_g_per_cm3": 2.98, "volume_Å3_per_atom": 21.04, "magnetic_order": "none", "dimensions_of_bonding": 3, "is_polar": false, "nearest_neighbours_Å": {"Ge–S": 2.22, "Li–S": 2.47, "Sr–S": 3.09}, "neighbours": {"Li": "4 S at 2.47 Å [LiS₄, with angles of 94 and 148°]", "Sr": "8 S (4 at 3.09 and 4 at 3.21 Å) [SrS₈ triangular dodecahedron]", "Ge": "4 S at 2.22 Å [GeS₄ tetrahedron]", "S": "1 Ge at 2.22 Å, 2 Li at 2.47 Å and 2 Sr at 3.09 and 3.21 Å"}, "shortest_distances_of_other_pairs_Å": {"Li–Sr": 3.82, "Li–Ge": 3.82, "Li–Li": 3.91, "Sr–Ge": 3.91}, "lowest_mixture_of_other_formulas": [{"formula": "Li4GeS4", "space_group": "Pnma", "share_of_atoms": 0.562, "formation_energy_eV_per_atom": -1.211, "structure_is_from": "the Materials Project"}, {"formula": "Sr2GeS4", "space_group": "P2_1/m", "share_of_atoms": 0.438, "formation_energy_eV_per_atom": -1.635, "structure_is_from": "the Materials Project"}], "energy_above_that_mixture_meV_per_atom": -40}, "measured": ["Measured at an unlisted temperature: a = 6.542 Å and c = 7.751 Å (Wu et al., Chemical Science, 2019; COD 1550651). The relaxed volume is 1.5% larger. In the measured cell, the relaxed fractional coordinates put every atom within 0.01 Å of its measured place.", "The measured optical gap is 3.75 eV, at an unstated temperature, from the absorption edge, taken here to be of the form with space group I-42m (Wu et al., Chemical Science, 2019).", "Measured: band gap 3.75 eV (tetragonal).", "Measured: density 3.027 g/cm³ (tetragonal, calculated from X-ray cell).", "Measured: volume 20.73 Å³/atom (293 K, diffraction)."], "structure": {"cell": {"a": 6.56, "c": 7.822}, "sites": [["Li", "4d", 0, 0.5, 0.25], ["Sr", "2a", 0, 0, 0], ["Ge", "2b", 0, 0, 0.5], ["S", "8i", 0.1959, 0.1959, 0.3379]], "relaxed_in": "r²SCAN", "before_relaxation": {"source": "a measured one from the Crystallography Open Database", "space_group": "I-42m", "cell": {"a": 6.542, "c": 7.751}, "sites": [["Li", "4d", 0, 0.5, 0.25], ["Sr", "2a", 0, 0, 0], ["Ge", "2b", 0, 0, 0.5], ["S", "8i", 0.1957, 0.1957, 0.3377]]}}, "notes_on_the_results": {"notes": ["Through its 4 S, Li shares edges with 4 Sr, and corners with 4 Li (Li–S–Li 140°) and 4 Ge. Through its 8 S, Sr shares edges with 8 Li and 2 Ge, and corners with 8 Sr and 4 Ge. Through its 4 S, Ge shares edges with 2 Sr, and corners with 8 Li and 4 Sr.", "The formation energy is relative to bcc Li, fcc Sr (ferromagnetic in r²SCAN, unlike the real metal; the moments lower that metal by about 8 meV per Sr atom), diamond Ge and orthorhombic S₈.", "The relaxed crystal is itself among the listed phases, and the Materials Project or the COD lists a sample in its space group.", "No moments survive from a start with parallel spins.", "The band gap is direct, at the zone-boundary point k = (0, 0, 1). Here k is in the reciprocal axes of the conventional cell."]}, "run_times": {"relaxation_and_ground_state": ["r²SCAN single point, 2 runs (8 atoms): 7 s (75 k-points, spin-polarised) and 7 s (6×6×6 k-mesh) on 4 vCPUs (AMD EPYC).", "r²SCAN relaxation (8 atoms, 75 k-points, 4 steps): 7 s on 4 vCPUs (AMD EPYC).", "r²SCAN single point with band energies, 2 runs (8 atoms, 75 k-points): 7 s (bands at 10 k-points) and 10 s (bands at 59 k-points) on 4 vCPUs (AMD EPYC).", "Together these used 2.5 vCPU-minutes."]}}